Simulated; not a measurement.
{"formula": "Ga8SbAs7", "space_group": "F-43m", "property": "vacancy", "of": {"defect": "Sb vacancy", "charge": 0}, "method": {"name": "r²SCAN supercell, relaxed in a fixed cell", "program": "dft", "known_error": "In 25 pure metals the vacancy's energy was 0.3 eV from the measured one on average and up to 1.1 eV off, and five vacancies other than O's in compounds with a gap were 0.2 to 1.1 eV too low; no alloy or metallic compound was checked, and of magnetic compounds only two oxides, whose O vacancies were 0.3 and 0.9 eV too high."}, "notes": ["It is in a supercell of 64 atoms that repeats every 11.5 Å.", "In the compound the chemical potential of Sb is at most its element's, and wherever it is lower, the vacancy costs less by as much.", "This functional tends to spread electrons that may really be localised, with a distortion and a deep level, and no starting structure was made to localise one.", "Only the neutral defect was calculated, though in a crystal with a gap a charged one may cost less.", "The values leave out spin–orbit coupling.", "The remaining notes are on the crystal's structure and ground state.", "With spin–orbit coupling a gap in r²SCAN is usually too narrow, so it needn't be nearer the real one than the gap without."], "caution": "Some of these results are doubtful; see the notes after them.", "values": {"formation_energy_with_its_atom_put_in_its_element_eV": 2.99, "the_same_with_no_atom_moved_eV": 3.32, "element_as": "rhombohedral Sb (space group R-3m)", "change_of_net_moment_muB": null}, "structure": {"cell": {"a": 11.455}, "sites": [["Ga", "16e", 0.1295, 0.1295, 0.1295], ["Ga", "16e", 0.6247, 0.6247, 0.6247], ["Sb", "4a", 0, 0, 0], ["As", "4b", 0.5, 0.5, 0.5], ["As", "24g", 0.0001, 0.25, 0.25]], "relaxed_in": "r²SCAN", "starting_structure": "an ordered model of a disordered alloy, made by putting other elements into a structure from the Materials Project or the Crystallography Open Database and relaxing it with the learned potential PET-OMat"}, "ground_state": {"method": "r²SCAN", "program": "dft", "energy_above_hull_meV_per_atom": 18, "magnetic_order": "none"}, "notes_on_the_results": {"notes": ["In the unrelaxed cell, electrons or holes crowd the bands, for which our own rough estimate has taken 0.31 eV off. Without such corrections, relaxing gains 0.64 eV.", "Relaxing moves the nearest atoms: 4 Ga by 0.39 Å inwards on average. The distances that shorten by 0.4 Å or more, to under 3.6 Å, are 6 Ga–Ga from 4.20 to 3.56 Å.", "It has no moment in this cell, where both spins share an odd number of electrons equally, though a lone vacancy would have at least one unpaired. The crystal's gap in r²SCAN is 0.55 eV, and the vacancy leaves 1.0 electrons in the conduction band or near it. In so small a cell, the vacancy's energy can lie 0.5 eV from a lone one's.", "The final run's finer k-points raised the vacancy's energy by 0.14 eV, which is included. A learned potential (PET-OMat) gave DFT its first guess, and found no other low minimum by pushing the atoms around this vacancy. From the undistorted crystal, DFT reached the same energy.", "The remaining notes are on the crystal's structure and ground state.", "Without spin–orbit coupling, a narrow gap in r²SCAN of a compound of Sb, Te, Hg or Tl can be too wide as well as too narrow."]}, "run_times": {"this_property": ["The learned potential PET-OMat, relaxations of a supercell with a vacancy (63 atoms, 1 defect position): 32 s on 16 vCPUs (AMD EPYC).", "r²SCAN relaxation in a fixed cell, 3 runs (2×2×2 k-mesh): from 24 s (63 atoms, 5 steps) to 30 s (64 atoms, 4 steps) on 16 vCPUs (AMD EPYC), summing to 82 s.", "r²SCAN single point, 5 runs (63 atoms): from 23 s (32 k-points) to 48 s (2×2×2 k-mesh, spin-polarised) on 16 vCPUs (AMD EPYC), summing to 3.5 min.", "r²SCAN single point, 3 runs: from 18 s (16 atoms, 32 k-points) to 63 s (63 atoms, 2×2×2 k-mesh) on 4 vCPUs (AMD EPYC), summing to 1.9 min.", "Together these used 94 vCPU-minutes.", "Its runs, timed or not, include those on the perfect crystal, but not any shared ones behind its element's energy."]}}